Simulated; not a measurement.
{"formula": "LaIn", "space_group": "Pm-3m", "property": "surface energy and work function", "of": {"face": "(1 1 1)", "termination": "half a plane of In, with La at 1.14 Å beneath it as cut"}, "method": {"name": "r²SCAN on a slab", "program": "dft", "known_error": "In our r²SCAN tests, work functions were 0.2 eV too low on average and up to 0.7 (37 faces of 16 crystals), and five elements' mean surface energies within 21% of measurement; compounds' are untested."}, "notes": ["The surface stress is rough: in our test on one face of a metal, it went from 0.8 to 1.9 N/m with the mesh and the thickness.", "The cut leaves half of one plane on each side, and a face that ends in a whole plane can have very different values.", "The cut breaks 22.1 La–In (3.43 Å) and 11.1 La–La (3.96 Å) bonds per nm², for the two new faces together.", "The slab is bare and stoichiometric. A learned potential (PET-OMat) chose its cut and starting positions, from which r²SCAN relaxed it. A reconstruction may have been missed, and no other thickness was tried.", "The remaining notes are on the crystal's structure and ground state.", "A real form can lie above another if it is made at high pressure or temperature. DFT can also misrank two forms, as r²SCAN puts rutile above anatase, and hcp Co above bcc."], "caution": "The crystal's structure or ground state is in some doubt; see the notes after the results.", "values": {"surface_energy_J_per_m2": 0.91, "work_function_eV": 3.43, "tensile_surface_stress_averaged_over_directions_N_per_m": 1.1, "outer_atoms_move_out_from_slab_middle_A": {"In": -0.37}}, "structure": {"cell": {"a": 3.956}, "sites": [["La", "1a", 0, 0, 0], ["In", "1b", 0.5, 0.5, 0.5]], "relaxed_in": "r²SCAN", "starting_structure": "a calculated one from the Materials Project", "slab": {"atoms": 28, "thickness_A": 16.0, "surface_cell": {"a": 5.6, "b": 9.69, "gamma": 90.0}}}, "ground_state": {"method": "r²SCAN", "program": "dft", "energy_above_hull_meV_per_atom": 19, "magnetic_order": "none"}, "notes_on_the_results": {"notes": ["Another cut of this face gives 0.95 J/m², as the mean of its two sides.", "The remaining notes are on the crystal's structure and ground state.", "The crystal lies 19 meV per atom above another structure of this formula, one from our own calculations in space group I4/mmm."]}, "run_times": {"this_property": ["The learned potential PET-OMat, first guess at the structure, which DFT may not use (2 atoms): 8 s on 4 vCPUs (AMD EPYC).", "The learned potential PET-OMat, screening and relaxations of candidate slabs, 3 runs (at most 112 atoms): from 22 s (1 face) to 1.8 min (8 faces) on 16 vCPUs (AMD EPYC), summing to 2.6 min.", "r²SCAN relaxation in a fixed cell, 5 runs (cell with vacuum): from 13 s (12 atoms, 70 k-points, 3 steps) to 41 s (28 atoms, 28 k-points, 4 steps) on 16 vCPUs (AMD EPYC), summing to 2.0 min.", "r²SCAN single point, 3 runs (cell with vacuum): from 19 s (12 atoms, 140 k-points) to 49 s (28 atoms, 60 k-points) on 16 vCPUs (AMD EPYC), summing to 93 s.", "r²SCAN single point, 7 runs: from 12 s (2 atoms, 3,332 k-points) to 81 s (4 atoms, 1,740 k-points) on 4 vCPUs (AMD EPYC), summing to 4.0 min.", "Together these used 1.9 vCPU-hours.", "These runs were for 5 cuts of its faces together."]}}